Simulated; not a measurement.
{"formula": "Sr2Cu5Ga4", "space_group": "Fmmm", "property": "relaxed structure and formation energy", "method": {"name": "r²SCAN", "program": "dft", "known_error": "On alloys and other crystals with few anions or none in our tests, it missed measured formation enthalpies by 0.05 eV per atom and volumes by 1.5% on average. Its competing phases and elements may have used any of our builds. Put on one zero, their energies agreed within 0.13 meV per atom in nine of ten, but about one magnetic run in fifty ended in another state."}, "notes": ["A learned potential took the relaxation's first steps, and DFT finished it. No distortion of lower symmetry was looked for, except any that an order of spins or orbitals brings, so the crystal may be unstable against one.", "The hull is built from a list of measured and predicted phases of these elements, in the same method. Most of those were relaxed by a learned potential and then loosely by DFT, which in a few left the potential's cell as it was.", "In our tests the cohesive energies of 22 transition metals missed by 0.4 eV per atom on average, and a compound carries its elements' errors in proportion.", "The states at the Fermi level are averaged over about 0.1 eV.", "A label such as Cu1 counts that element's sites, in the structure's order.", "The formation energy is relative to fcc Sr (ferromagnetic in r²SCAN, unlike the real metal; the moments lower that metal by about 8 meV per Sr atom), fcc Cu and α-Ga.", "Our list of phases has no other structure of this formula, so none was compared."], "structure": {"cell": {"a": 5.3, "b": 9.968, "c": 15.334}, "sites": [["Sr", "8i", 0, 0, 0.3562], ["Cu", "4a", 0, 0, 0], ["Cu", "8e", 0.25, 0.25, 0], ["Cu", "8f", 0.25, 0.25, 0.25], ["Ga", "16m", 0, 0.1701, 0.1244]], "relaxed_in": "r²SCAN", "before_relaxation": {"source": "a calculated one from the Alexandria database", "space_group": "Fmmm", "cell": {"a": 5.634, "b": 9.924, "c": 14.985}, "sites": [["Sr", "8i", 0, 0, 0.3594], ["Cu", "4a", 0, 0, 0], ["Cu", "8e", 0.25, 0.25, 0], ["Cu", "8f", 0.25, 0.25, 0.25], ["Ga", "16m", 0, 0.1612, 0.1271]]}}, "values": {"formation_energy_eV_per_atom": -0.256, "energy_above_hull_meV_per_atom": 73, "cohesive_energy_eV_per_atom": 3.38, "band_gap_eV": 0.0, "states_at_fermi_level_per_eV_per_atom": 0.38, "unenhanced_sommerfeld_coefficient_mJ_per_K2_per_mol_of_atoms": 0.9, "density_g_per_cm3": 6.33, "volume_Å3_per_atom": 18.41, "magnetic_order": "none", "dimensions_of_bonding": 3, "is_polar": false, "nearest_neighbours_Å": {"Cu–Ga": 2.46, "Sr–Ga": 3.16}, "neighbours": {"Sr": "6 Ga (4 at 3.16 and 2 at 3.30 Å) and 10 Cu (4 at 3.26, 2 at 3.45 and 4 at 3.58 Å)", "Cu1": "4 Ga at 2.55 Å, 4 Cu at 2.82 Å and 4 Sr at 3.45 Å", "Cu2": "4 Ga at 2.46 Å, 4 Cu (2 at 2.65 and 2 at 2.82 Å) and 4 Sr at 3.58 Å", "Cu3": "4 Ga at 2.47 Å, 2 Cu at 2.65 Å and 4 Sr at 3.26 Å", "Ga": "5 Cu (2 at 2.46, 2 at 2.47 and 1 at 2.55 Å), 2 Ga at 3.09 Å and 3 Sr (2 at 3.16 and 1 at 3.30 Å)"}, "lowest_mixture_of_other_formulas": [{"formula": "SrGa2", "space_group": "P6/mmm", "share_of_atoms": 0.545, "formation_energy_eV_per_atom": -0.602, "structure_is_from": "the Materials Project"}, {"formula": "Cu", "share_of_atoms": 0.455}], "energy_above_that_mixture_meV_per_atom": 73}, "notes_on_the_results": {"notes": ["No lower state came from starting with parallel spins."]}, "run_times": {"relaxation_and_ground_state": ["The learned potential PET-MAD, first guess at the structure, which DFT may not use (11 atoms): 11 s on 4 vCPUs (Intel Xeon).", "r²SCAN single point, 4 runs (11 atoms): from 12 s (192 k-points, light settings) to 22 s (48 k-points, spin-polarised) on 4 vCPUs (AMD EPYC), summing to 73 s.", "r²SCAN single point (11 atoms, 500 k-points): 10 s on 16 vCPUs (AMD EPYC).", "r²SCAN relaxation, 2 runs (11 atoms): 23 s (500 k-points, 6 steps) and 33 s (240 k-points, 10 steps) on 16 vCPUs (AMD EPYC).", "r²SCAN single point with band energies (11 atoms, 240 k-points, bands at 200 k-points): 18 s on 16 vCPUs (AMD EPYC).", "Together these used 28 vCPU-minutes."]}}